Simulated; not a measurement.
{"formula": "Al3O3N", "space_group": "R-3m", "property": "self-trapping of a carrier as a small polaron", "of": {"carrier": "electron"}, "method": {"name": "r²SCAN supercell at one k-point, searched from several distortions in PBEsol, with the carrier's self-interaction avoided by taking its energy from an orbital of the distorted, neutral cell and its forces from a run with a twentieth of it, and corrected for the cell's size", "program": "VASP 6.6.1, with our DFT code for the permittivities, and pydefect 0.10.1 for the correction", "known_error": "In 34 cases in oxides and halides, of which only three were free holes, it agreed with measurement on whether a carrier traps itself."}, "notes": ["A starting distortion around a single atom was calculated for Al, and for no other element.", "The remaining notes are on the crystal's structure and ground state.", "The gap in r²SCAN is typically 20 to 30% too narrow, by our tests."], "caution": "Some of these results are doubtful; see the notes after them.", "values": {"trapping_energy_eV": 0.0}, "structure": {"cell": {"a": 5.617, "c": 13.954}, "sites": [["Al", "3a", 0, 0, 0], ["Al", "6c", 0, 0, 0.3675], ["Al", "9d", 0.5, 0, 0.5], ["O", "18h", 0.1579, 0.8421, 0.0826], ["N", "6c", 0, 0, 0.2376]], "relaxed_in": "r²SCAN", "starting_structure": "a calculated one from the Materials Project"}, "ground_state": {"method": "r²SCAN", "program": "our DFT code", "energy_above_hull_meV_per_atom": 57, "magnetic_order": "none"}, "notes_on_the_results": {"notes": ["The supercell has 84 atoms, and its images lie 9.8 Å apart. In that cell, at one mean-value k-point, away from Γ, VASP relaxed four starting distortions with PBEsol, and then with r²SCAN the lowest that stayed localised and the likeliest that didn't. In r²SCAN, at that k-point, the undistorted cell's lowest empty orbital is 48% on O, 40% on Al and 12% on N, counting only what lies within spheres about the atoms, which would miss much of it if it is s-like. The electron's level is the energy of the lowest empty orbital of the distorted, neutral cell.", "A localised electron is only metastable, and costs 0.04 eV more than a free one at the conduction-band bottom. So the trapping energy is given as 0, though that cost is within this method's error. Its level lies 2.05 eV below that edge, and the distortion costs 2.09 eV.", "14% of its orbital is on one Al, with 13% on another Al and 55% in all on six O nearby. The first Al's bond to N, of 1.81 Å, lengthens by 0.11 Å, and its 3 bonds to O, of 1.84 Å, lengthen by 0.03 Å. The Al moves 0.21 Å relative to those neighbours.", "These energies already include pydefect's correction for the cell's small size, mostly for the ions' polarisation beyond it. It lowers the electron's energy by 0.43 eV and deepens its level by 0.86 eV, but those parts depend on the supercell, and only the totals belong to the crystal. The correction uses a high-frequency permittivity of 3.4, and a static permittivity of 9.6 to 10.2 by axis.", "Another form of this crystal is 4 meV per atom lower, so this one may be unstable to a distortion that this supercell can't hold."]}, "run_times": {"this_property": ["Our DFT code, r²SCAN single point (14 atoms, 4×4×4 k-mesh): 5 s on 4 vCPUs (AMD EPYC).", "Our DFT code, r²SCAN DFPT Γ-point phonons, permittivity and Born charges with their ground state (14 atoms, 4×4×4 k-mesh, further k-points of its own for the field's response): 13 s on 16 vCPUs (AMD EPYC).", "pydefect, finite-size charge corrections, 5 runs: 2 to 9 s each on 4 vCPUs, summing to 27 s."]}}